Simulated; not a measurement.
{"material": "amorphous Zn₅₂In₃₃Si₁₅ oxide", "family": "amorphous oxide semiconductors", "design": {"base": "Zn", "second": "Si", "second_percent": 15, "third": "In", "third_percent": 33, "fourth": null, "fourth_percent": 0}, "nominal_atomic_percent": {"In": 14.25, "O": 56.8, "Si": 6.48, "Zn": 22.46}, "method": "One cell of this glass, which learned potentials quenched from the melt and DFT then relaxed. One cell's values scatter about the glass's. Springs kept the hot anions from pairing. So fast a quench leaves more disorder than a real glass has, and the composition may really crystallise or unmix. VASP then calculated the cells in r²SCAN+rVV10 at one k-point, without spin. A cell counts as relaxed if no force is over 0.15 eV/Å. A learned potential proposes how the ions follow a strain or a field, and directions in which it slides are pinned. That can leave one cell's modulus a fifth too high. The moduli are Voigt's averages, an upper bound. Neighbours are counted within 1.32 times the cation's usual distance to its three nearest anions, and their means are over the cations. The mean bond length averages each kind of bond's median. The formation energy is from the elements' crystals and molecules, whose runs had their own cutoff and k-meshes, with no correction. The electrons' responses are plain r²SCAN's. The spectrum is of independent electrons on a finer mesh, with the empty bands raised by HSE06's shift. Tauc's line is fitted where α is 30,000 to 200,000 per cm, and no gap is given where it ends well below the cells' lowest transitions. The index is at 633 nm, from ε∞ in a finite field, with that spectrum's dispersion.", "check_against_measurements": {"summary": "Against measurements on dense films and bulk glasses of oxides and oxynitrides, this method's mean error, and its root-mean-square error in a change, were: density 1% low and 5% (45 cases); Young's modulus 18% low and 21% (29 cases); index 1% high and 3% (34 cases); dielectric constant κ 3% low and 37% (76 cases); Tauc gap 13% low and 23% (31 cases, and 1 with no value). Over amorphous materials of all sorts, they were 1% high and 2% for 50 bond lengths, and 1% high and 13% for 53 coordination numbers. No formation energy or thermal conductivity was compared.", "properties": {"density": {"bar": "met", "least_change_taken_as_resolved": "12%"}, "Young's modulus": {"bar": "missed, with an error in a change of 21% (23% among films), against a bar of 11% and 64% for predicting no change", "least_change_taken_as_resolved": "26%"}, "refractive index": {"bar": "missed, with an error in a change of 4.1% among films, against a bar of 3.5% and 19% for predicting no change", "least_change_taken_as_resolved": "7%"}, "dielectric constant κ": {"bar": "missed, with an error in a change of 37% (45% among films), against a bar of 15% and 90% for predicting no change", "least_change_taken_as_resolved": "57%"}, "mean bond length": {"bar": "missed, with an error in a change of 2.7% among films, against a bar of 2% and 22% for predicting no change", "least_change_taken_as_resolved": "4%"}, "mean coordination number": {"bar": "missed, with an error in a change of 13% (15% among films), against a bar of 10% and 69% for predicting no change", "least_change_taken_as_resolved": "17%"}}}, "atoms_in_the_cell": {"In": 14, "O": 55, "Si": 6, "Zn": 22}, "density_g_per_cm3": 5.571, "youngs_modulus_gpa": 96.764, "mean_coordination": 4.69, "mean_bond_length_angstrom": 2.022, "formation_energy_ev_per_atom": -1.889, "bulk_modulus_gpa": 105.686, "shear_modulus_gpa": 35.908, "failures": [], "structure_from_the_learned_potential": {"cubic_cell_side_angstrom": 10.717, "positions_angstrom": {"In": [[2.99, 8.203, 5.411], [2.331, 0.959, 9.141], [1.225, 3.071, 6.205], [8.74, 5.127, 5.997], [4.391, 7.06, 8.076], [10.082, 3.242, 8.872], [5.167, 4.384, 5.417], [3.012, 4.846, 10.2], [5.63, 7.366, 0.27], [5.5, 9.982, 7.923], [0.57, 6.222, 8.498], [10.157, 4.941, 0.852], [7.345, 2.003, 6.216], [6.765, 4.261, 9.222]], "O": [[10.16, 6.714, 10.367], [5.087, 5.683, 9.61], [7.271, 0.9, 1.715], [2.178, 9.882, 4.561], [9.483, 9.123, 0.297], [4.43, 6.192, 6.142], [5.28, 10.616, 3.71], [8.659, 6.786, 1.729], [1.817, 8.42, 1.238], [4.092, 1.005, 7.912], [9.22, 10.592, 8.274], [8.296, 0.87, 4.225], [10.687, 4.57, 7.267], [9.215, 1.452, 10.373], [9.902, 6.482, 4.944], [3.859, 8.884, 7.123], [8.122, 2.249, 8.236], [2.371, 7.035, 3.6], [1.463, 7.064, 6.353], [9.932, 9.722, 5.73], [8.906, 3.191, 5.511], [9.613, 3.231, 2.05], [10.644, 0.581, 2.366], [6.016, 2.645, 4.758], [4.588, 8.626, 9.703], [5.87, 6.116, 1.905], [3.265, 3.175, 8.903], [1.27, 4.078, 4.377], [5.744, 9.045, 1.648], [7.571, 7.483, 10.164], [7.706, 5.408, 7.751], [4.8, 8.036, 4.056], [1.449, 9.834, 9.415], [0.338, 1.474, 5.194], [2.966, 1.711, 2.704], [9.868, 7.725, 7.993], [5.641, 3.291, 7.506], [3.492, 3.506, 1.06], [0.733, 1.843, 7.96], [9.999, 9.058, 3.078], [4.373, 4.493, 3.462], [6.403, 8.028, 7.408], [2.496, 6.679, 9.145], [0.86, 4.454, 10.009], [8.748, 4.16, 10.196], [6.803, 0.044, 6.505], [6.973, 5.767, 4.833], [4.068, 0.837, 0.332], [6.834, 0.179, 9.517], [3.378, 3.066, 6.25], [3.153, 6.233, 1.23], [1.698, 1.75, 0.293], [6.306, 3.33, 0.334], [7.222, 8.674, 3.896], [0.567, 6.124, 2.169]], "Si": [[1.936, 6.986, 1.999], [8.277, 0.854, 9.15], [8.952, 7.582, 0.298], [3.132, 1.903, 1.083], [5.766, 9.133, 3.275], [4.138, 2.639, 7.651]], "Zn": [[2.736, 3.529, 3.368], [6.546, 1.432, 3.427], [7.293, 6.592, 3.125], [2.659, 8.514, 10.1], [0.338, 9.599, 1.479], [7.961, 7.281, 8.234], [9.726, 2.329, 3.93], [10.662, 1.876, 1.027], [10.477, 8.005, 6.155], [9.92, 7.227, 3.197], [8.738, 10.531, 2.524], [6.081, 7.324, 5.651], [8.05, 9.907, 5.3], [8.003, 2.626, 0.902], [3.42, 0.257, 3.812], [10.371, 0.549, 6.813], [4.264, 6.383, 3.071], [10.336, 9.297, 9.165], [0.361, 10.406, 4.187], [5.312, 4.196, 1.68], [5.873, 0.148, 0.558], [1.141, 5.88, 4.844]]}}, "structure_relaxed_by_dft": {"cubic_cell_side_angstrom": 10.687, "positions_angstrom": {"In": [[2.993, 8.153, 5.41], [2.317, 0.955, 9.11], [1.21, 3.062, 6.178], [8.717, 5.103, 5.984], [4.371, 7.037, 8.059], [10.043, 3.232, 8.852], [5.143, 4.371, 5.407], [2.996, 4.834, 10.176], [5.598, 7.326, 0.28], [5.474, 9.953, 7.911], [0.575, 6.208, 8.458], [10.104, 4.952, 0.852], [7.338, 1.982, 6.176], [6.732, 4.233, 9.196]], "O": [[10.144, 6.729, 10.335], [5.068, 5.653, 9.583], [7.261, 0.885, 1.701], [2.181, 9.838, 4.58], [9.434, 9.131, 0.302], [4.382, 6.182, 6.12], [5.278, 10.596, 3.704], [8.65, 6.756, 1.725], [1.839, 8.436, 1.249], [4.072, 1.0, 7.877], [9.177, 10.557, 8.227], [8.269, 0.86, 4.226], [10.649, 4.555, 7.241], [9.197, 1.459, 10.327], [9.868, 6.453, 4.918], [3.826, 8.87, 7.121], [8.086, 2.254, 8.206], [2.377, 7.012, 3.596], [1.464, 7.014, 6.35], [9.908, 9.687, 5.71], [8.903, 3.173, 5.487], [9.572, 3.242, 2.043], [10.613, 0.609, 2.371], [6.0, 2.643, 4.74], [4.587, 8.613, 9.684], [5.877, 6.076, 1.903], [3.249, 3.17, 8.884], [1.23, 4.049, 4.336], [5.728, 9.011, 1.644], [7.538, 7.465, 10.141], [7.674, 5.387, 7.728], [4.8, 8.016, 4.059], [1.429, 9.801, 9.383], [0.367, 1.456, 5.172], [2.967, 1.686, 2.708], [9.833, 7.691, 7.946], [5.62, 3.29, 7.479], [3.442, 3.5, 1.079], [0.728, 1.839, 7.941], [9.987, 9.035, 3.053], [4.351, 4.475, 3.457], [6.374, 8.005, 7.388], [2.488, 6.664, 9.126], [0.844, 4.439, 9.988], [8.701, 4.167, 10.17], [6.757, 0.039, 6.485], [6.947, 5.738, 4.831], [4.057, 0.831, 0.315], [6.803, 0.18, 9.487], [3.355, 3.076, 6.231], [3.187, 6.259, 1.209], [1.685, 1.719, 0.292], [6.256, 3.288, 0.336], [7.222, 8.643, 3.881], [0.598, 6.107, 2.139]], "Si": [[1.958, 6.99, 1.99], [8.246, 0.854, 9.114], [8.921, 7.581, 0.299], [3.114, 1.882, 1.087], [5.76, 9.113, 3.27], [4.119, 2.634, 7.627]], "Zn": [[2.704, 3.529, 3.318], [6.535, 1.449, 3.398], [7.288, 6.558, 3.124], [2.66, 8.506, 10.076], [0.348, 9.607, 1.452], [7.936, 7.262, 8.208], [9.722, 2.311, 3.9], [10.626, 1.89, 1.015], [10.464, 7.977, 6.115], [9.925, 7.208, 3.183], [8.715, 10.491, 2.525], [6.069, 7.303, 5.636], [8.026, 9.861, 5.309], [7.968, 2.619, 0.9], [3.423, 0.275, 3.868], [10.364, 0.539, 6.789], [4.28, 6.359, 3.077], [10.292, 9.262, 9.12], [0.379, 10.369, 4.17], [5.298, 4.161, 1.699], [5.852, 0.13, 0.557], [1.138, 5.844, 4.825]]}}, "run_times": ["melt and quench on the learned potential PET-MAD-S 1.6 (with VASP's single points, to correct its pressure), 6 runs (97 to 100 atoms): 3,242 to 4,702 s each on 16 vCPUs (AMD EPYC, Intel Xeon).", "r²SCAN+rVV10 relaxation in VASP, 6 runs (97 to 100 atoms): 672 to 5,928 s each on 16 vCPUs (AMD EPYC, Intel Xeon).", "r²SCAN response to a field in VASP, 4 runs (97 to 100 atoms): 1,350 to 3,689 s each on 16 vCPUs (AMD EPYC, Intel Xeon).", "r²SCAN+rVV10 force constants in VASP, 4 runs (97 to 100 atoms): 1,719 to 2,269 s each on 16 vCPUs (AMD EPYC).", "r²SCAN+rVV10 elastic constants in VASP, 6 runs (97 to 100 atoms): 2,787 to 4,817 s each on 16 vCPUs (AMD EPYC).", "HSE06 levels in VASP, 4 runs (97 to 100 atoms): 174 to 329 s each on 16 vCPUs (AMD EPYC, Intel Xeon).", "r²SCAN optical spectrum in VASP, 4 runs (97 to 100 atoms): 1,192 to 1,448 s each on 16 vCPUs (AMD EPYC, Intel Xeon)."]}